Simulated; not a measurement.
{"formula": "Y3AgGa", "space_group": "Cmcm", "property": "electric field gradients and quadrupole couplings", "method": {"name": "r²SCAN", "program": "dft", "known_error": "These runs use the DFT code's usual PAW data, as the ground state did."}, "notes": ["The gradients are for atoms at rest. Vzz is the tensor's principal value of largest size. A coupling is the size of eQVzz/h, for the isotope's tabulated quadrupole moment Q (Stone, IAEA, INDC(NDS)-0833, 2021). A site's number counts its element's sites in the structure's order.", "The gradients are those of the magnetic state, whose order, uneven filling of the orbitals or slight distortion can give a site a gradient or an asymmetry that the structure's symmetry forbids. Where it makes a site's atoms differ, the largest is given. An NQR line leaves out the hyperfine field of that order, which would split it.", "The remaining notes are on the crystal's structure and ground state.", "r²SCAN can give a metal moments that are too large, or that the real one lacks, and can choose the wrong order."], "caution": "Some of these results are doubtful; see the notes after them.", "values": {"sites": {"Y1": {"Vzz_1e21_V_per_m2": -1.0, "asymmetry": 0.6}, "Y2": {"Vzz_1e21_V_per_m2": 0.37, "asymmetry": 0.74}, "Y3": {"Vzz_1e21_V_per_m2": -1.2, "asymmetry": 0.75}, "Ag": {"Vzz_1e21_V_per_m2": -1.95, "asymmetry": 0.33}, "Ga": {"Vzz_1e21_V_per_m2": -0.3, "asymmetry": 0.38, "Vzz_axis": "at 28° to its shortest bond (to Y)", "isotope": "69Ga", "quadrupole_coupling_size_MHz": 1.26, "highest_NQR_line_MHz": 0.645}}}, "structure": {"cell": {"a": 5.107, "b": 19.468, "c": 5.146}, "sites": [["Y", "4c", 0, 0.066, 0.25], ["Y", "4c", 0, 0.2496, 0.25], ["Y", "4c", 0, 0.4332, 0.25], ["Ag", "4c", 0, 0.6563, 0.25], ["Ga", "4c", 0, 0.8424, 0.25]], "relaxed_in": "r²SCAN", "starting_structure": "a calculated one from the Alexandria database"}, "ground_state": {"method": "r²SCAN", "program": "dft", "energy_above_hull_meV_per_atom": 56, "magnetic_order": "antiferromagnetic"}, "notes_on_the_results": {"notes": ["At Ga, a coarser mesh of k-points changes the gradient by 5%.", "By Löwdin's projections in the DFT code, Ga's p orbital along the axis of Vzz holds 0.94 electrons, and the two across it 0.94 each on average. These counts move charge from anions to cations, so they compare only between sites with like neighbours, and to about 0.03 electron. In our tests an imbalance of under 0.2 electron followed the gradient poorly.", "At Y1, Y2, Y3 and Ag, a coarser mesh of k-points may change the gradient by up to a quarter, or by 0.04 × 10²¹ V/m² where it is small."]}, "run_times": {"this_property": ["r²SCAN single point with electric field gradients (20 atoms, 384 k-points, spin-polarised): 4.2 min on 16 vCPUs (Intel Xeon).", "r²SCAN single point with electric field gradients on a coarser k-mesh as a check (20 atoms, 168 k-points, spin-polarised): 78 s on 16 vCPUs (Intel Xeon).", "r²SCAN single point, 2 runs (20 atoms, 192 k-points, spin-polarised): 2.8 to 3.3 min each on 16 vCPUs (AMD EPYC).", "Together these used 3.1 vCPU-hours."]}}